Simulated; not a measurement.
{"series": "CHCCHCHCHC* → CCHCHCHC* + CH*, on the clean faces of conductors", "what_changes": "the face", "about": "These values are gathered from the members' own records, and the series may have further members that aren't given here. A pair of members is compared in the methods that have both. The methods disagree on it if two put it in opposite orders, each by more than any stated margin, and it's otherwise too close to tell if one is within that margin. Signs are counted likewise. A percentage is null where the mean size is within the margin. Agreement between methods doesn't show that they're right.", "quantities": [{"quantity": "the reaction's energy, in eV", "methods_and_checks": ["Plane-wave PAW DFT. rev-vdW-DF2 made the structures and vibrations, from starts that learned potentials proposed, and r²SCAN+rVV10, optB88-vdW and RPBE are single points on those structures. optB88-vdW is close kin to rev-vdW-DF2, so their agreement shows little, and RPBE has no dispersion, so it binds large fragments too weakly. A star marks what is adsorbed. Each fragment is alone in its cell on a clean face, where a film that grows is crowded and rough. Energies are electronic, with no zero-point energy unless they say so. Against 9 binding energies of H, O and small molecules on Ru, Rh and Ir, derived from measurements, the mean absolute error was 0.33 eV (29% of the mean size) in rev-vdW-DF2, 0.49 (43%) in r²SCAN+rVV10, 0.33 (29%) in optB88-vdW and 0.29 (25%) in RPBE. In rev-vdW-DF2, all of them were too strong. RPBE's error is mostly that of NH₃ and two alkanes, which it binds too weakly or not at all. In rev-vdW-DF2, 7 differences between them of over 0.2 eV (0.61 on average) were 25% off, and 100% had the right sign. So rev-vdW-DF2 missed our pass mark (0.2 eV and 25%, with differences under 50% off and 85% right in sign). Trends between faces are barely tested. No measured case had a halogen, a precursor or a large ligand, or was on Mo or a compound."], "members": [{"member": "CsCl-type RuSi(110)", "rev-vdW-DF2": 0.52, "r²SCAN+rVV10": 0.52, "optB88-vdW": 0.55, "RPBE": 0.78}, {"member": "Cu(111)", "rev-vdW-DF2": 1.26, "r²SCAN+rVV10": 1.26, "optB88-vdW": 1.25, "RPBE": 1.27}, {"member": "Ir(111)", "rev-vdW-DF2": -0.52, "r²SCAN+rVV10": -0.56, "optB88-vdW": -0.55, "RPBE": -0.63}, {"member": "Pt(111)", "rev-vdW-DF2": -0.51, "r²SCAN+rVV10": -0.69, "optB88-vdW": -0.43, "RPBE": -0.38}], "agreement": {"margin": 0.05, "all methods but RPBE": {"on_each_member's_sign": {"agree": 4, "disagree": 0}, "on_each_pair's_order": {"agree": 5, "disagree": 1}}, "all methods": {"on_each_member's_sign": {"agree": 4, "disagree": 0}, "on_each_pair's_order": {"agree": 5, "disagree": 1}}, "r²SCAN+rVV10 against rev-vdW-DF2": {"on_each_member's_sign": {"agree": 4, "disagree": 0}, "on_each_pair's_order": {"agree": 5, "disagree": 0, "too_close_to_tell": 1}, "mean_difference": -0.055, "mean_absolute_difference_as_percent_of_the_mean_size": 7.8, "mean_absolute_difference_in_changes_between_members_as_percent_of_their_mean_size": 9.1}, "optB88-vdW against rev-vdW-DF2": {"on_each_member's_sign": {"agree": 4, "disagree": 0}, "on_each_pair's_order": {"agree": 5, "disagree": 0, "too_close_to_tell": 1}, "mean_difference": 0.0175, "mean_absolute_difference_as_percent_of_the_mean_size": 5.3, "mean_absolute_difference_in_changes_between_members_as_percent_of_their_mean_size": 5.8}, "RPBE against rev-vdW-DF2": {"on_each_member's_sign": {"agree": 4, "disagree": 0}, "on_each_pair's_order": {"agree": 5, "disagree": 0, "too_close_to_tell": 1}, "mean_difference": 0.0725, "mean_absolute_difference_as_percent_of_the_mean_size": 18.1, "mean_absolute_difference_in_changes_between_members_as_percent_of_their_mean_size": 19.3}}}, {"quantity": "the barrier, as the rise from the reactants to the highest of them, the top and the products, in eV", "methods_and_checks": ["Plane-wave PAW DFT. rev-vdW-DF2 made the structures and vibrations, from starts that learned potentials proposed, and r²SCAN+rVV10, optB88-vdW and RPBE are single points on those structures. optB88-vdW is close kin to rev-vdW-DF2, so their agreement shows little, and RPBE has no dispersion, so it binds large fragments too weakly. A star marks what is adsorbed. Each fragment is alone in its cell on a clean face, where a film that grows is crowded and rough. Energies are electronic, with no zero-point energy unless they say so. Against 15 barriers of small molecules on Ru, Rh, Ir and NiAl, derived from measurements (three are those of functionals that match molecular beams, one of them RPBE), the mean absolute error was 0.41 eV (46% of the mean size) in rev-vdW-DF2, 0.50 (55%) in r²SCAN+rVV10, 0.35 (39%) in optB88-vdW and 0.16 (18%) in RPBE. On average rev-vdW-DF2 put the 7 from the gas 0.56 eV (77%) too low, the 5 splittings on the surface 0.29 eV (31%) too low and the 3 recombinations 0.28 eV (22%) too high. In rev-vdW-DF2, 29 differences between them of over 0.2 eV (0.87 on average) were 58% off, and 86% had the right sign. So rev-vdW-DF2 missed our pass mark (0.2 eV and 25%, with differences under 50% off and 85% right in sign). RPBE met it. Trends between faces are barely tested. No measured case had a halogen, a precursor or a large ligand, or was on Mo or a silicide."], "members": [{"member": "CsCl-type RuSi(110)", "rev-vdW-DF2": 1.52, "r²SCAN+rVV10": 1.56, "optB88-vdW": 1.57, "RPBE": 1.7}, {"member": "Cu(111)", "rev-vdW-DF2": 1.79, "r²SCAN+rVV10": 1.85, "optB88-vdW": 1.8, "RPBE": 1.86}, {"member": "Ir(111)", "rev-vdW-DF2": 0.99, "r²SCAN+rVV10": 1.14, "optB88-vdW": 0.91, "RPBE": 0.73}, {"member": "Pt(111)", "rev-vdW-DF2": 1.11, "r²SCAN+rVV10": 1.06, "optB88-vdW": 1.19, "RPBE": 1.2}], "agreement": {"margin": 0.05, "all methods but RPBE": {"on_each_member's_sign": {"agree": 4, "disagree": 0}, "on_each_pair's_order": {"agree": 5, "disagree": 1}}, "all methods": {"on_each_member's_sign": {"agree": 4, "disagree": 0}, "on_each_pair's_order": {"agree": 5, "disagree": 1}}, "r²SCAN+rVV10 against rev-vdW-DF2": {"on_each_member's_sign": {"agree": 4, "disagree": 0}, "on_each_pair's_order": {"agree": 5, "disagree": 1}, "mean_difference": 0.05, "mean_absolute_difference_as_percent_of_the_mean_size": 5.5, "mean_absolute_difference_in_changes_between_members_as_percent_of_their_mean_size": 22.1}, "optB88-vdW against rev-vdW-DF2": {"on_each_member's_sign": {"agree": 4, "disagree": 0}, "on_each_pair's_order": {"agree": 6, "disagree": 0}, "mean_difference": 0.015, "mean_absolute_difference_as_percent_of_the_mean_size": 4.1, "mean_absolute_difference_in_changes_between_members_as_percent_of_their_mean_size": 18.5}, "RPBE against rev-vdW-DF2": {"on_each_member's_sign": {"agree": 4, "disagree": 0}, "on_each_pair's_order": {"agree": 6, "disagree": 0}, "mean_difference": 0.02, "mean_absolute_difference_as_percent_of_the_mean_size": 11.1, "mean_absolute_difference_in_changes_between_members_as_percent_of_their_mean_size": 47.7}}}]}